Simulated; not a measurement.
{"formula": "PuO2Cl2", "space_group": "Pnma", "property": "magnetic ground state among collinear orders", "method": {"name": "r²SCAN", "program": "dft", "known_error": "On compounds of Ce, Yb and the actinides in our tests, it told rightly whether a magnet has a net moment or is an antiferromagnet in 29 of 41, and gave moments to 30 of 43 that have no magnetic order."}, "notes": ["The moments are spins alone, and a site's is that within a sphere whose radius is about 0.4 of its atom's shortest bond.", "A label such as O1 counts that element's sites, in the structure's order.", "The values with spin–orbit coupling rest on a further run, with no atom moved and the spins started along c. All the others leave it out. A small change in an actinide's spin doesn't show that the coupling matters little.", "A partly filled 5f shell has several states in r²SCAN, and a calculation can end in one that is up to 0.1 eV per atom above the lowest, with another gap and another ranking of the magnetic orders.", "The moments on plutonium are the spins alone, without the orbital moment, which opposes the spin and is usually as large or larger. The real moments on plutonium, and their order, may be quite different, or they may vanish.", "r²SCAN puts the filled 5f levels of plutonium too high and the empty ones too low, so the real gap may be much wider than r²SCAN's, as it was by 1.5 to 2 eV in our tests of three dioxides."], "caution": "Some of these results are doubtful; see the notes after them.", "structure": {"cell": {"a": 5.814, "b": 8.433, "c": 8.815}, "sites": [["Pu", "4c", 0.0507, 0.25, 0.0643], ["Cl", "8d", 0.2007, 0.553, 0.1178], ["O", "4c", 0.2619, 0.25, 0.9291], ["O", "4c", 0.3385, 0.25, 0.2923]], "relaxed_in": "r²SCAN", "starting_structure": "a guess, made by putting other elements into another crystal's structure, and relaxing or resizing it with learned potentials"}, "values": {"magnetic_order": "ferromagnetic", "kind_of_order_is_decided_in_this_method": true, "net_moment_μB_per_formula_unit": 2.0, "magnetisation_T": 0.22, "site_moments_μB": {"Pu": 1.61, "O1": -0.12, "O2": -0.1}, "with_spin_orbit": {"sizes_of_spin_moments_μB": {"Pu": 1.49}, "net_spin_moment_μB_per_formula_unit": 1.88}, "without_it_on_the_same_k_points": {"sizes_of_spin_moments_μB": {"Pu": 1.61}, "net_spin_moment_μB_per_formula_unit": 2.0}, "list_of_orders": [{"order": "parallel spins", "energy_meV_per_magnetic_atom": 0}, {"order": "spins opposed in none of the Pu–Pu pairs at 4.38 Å, half at 4.41 Å and none at 6.26 Å", "energy_meV_per_magnetic_atom": 0.6}, {"order": "spins opposed in half of the Pu–Pu pairs at 4.38 Å, none at 4.41 Å and half at 6.26 Å", "energy_meV_per_magnetic_atom": 0.7}, {"order": "spins opposed in none of the Pu–Pu pairs at 4.38 Å, half at 4.41 Å and all at 6.26 Å", "energy_meV_per_magnetic_atom": 0.8}, {"order": "spins opposed in all of the Pu–Pu pairs at 4.38 Å, none at 4.41 Å and all at 6.26 Å", "energy_meV_per_magnetic_atom": 1.4}]}, "ground_state": {"method": "r²SCAN", "program": "dft", "energy_above_hull_meV_per_atom": 0}, "notes_on_the_results": {"notes": ["By their coarse meshes of k-points, the list's energies can be several meV off.", "This is the lowest state found from 13 collinear starts. The list's distances and energies, per Pu, are from rougher runs with fewer k-points, on the structure relaxed from parallel spins. With the full k-points, and relaxed only where that promised a gain, the best other state lies 0.6 meV per Pu higher. The list leaves out further states, from +1.2 up."]}}